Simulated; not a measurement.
{"formula": "Ni3MoO4(TeO3)2", "space_group": "P2_12_12_1", "property": "orbital make-up of the electronic states", "method": {"name": "r²SCAN+U (U = 2.4 eV on Ni and 2.7 eV on Mo), with Löwdin's projections of the states", "program": "our DFT code", "known_error": "In our tests on eleven compounds of Cr to Ni, VASP's U, which acts on other orbitals than our DFT code's, gave the d states 1 to 9 points more of the valence edge, in one made the lowest empty state another band's, and moved the d states' centre up by up to 0.4 eV and the anion's p down by up to 0.6 in the five where those were compared, while another choice of orbitals often changes a share by 10 to 60% of itself."}, "notes": ["Our DFT code projects the states on free atoms' orbitals, made orthogonal by Löwdin's method, and our own script averages over energy, so counts and shares are approximate.", "A shell's centre is the mean energy of the middle 80% of its filled states, over all its element's atoms, and its marks are the means around their 10% and 90% points. Its count includes its share of the bonds, so a formally empty shell has one too.", "What a shell has below the lowest energy that is counted, as in the 2s bands of N, O and F, is left out, so its count can be short.", "Energies are from the valence-band top, and states are counted down to −12 eV, or −17 for Te 5s. A shell may have gaps between its marks, so its centre is a mean and needn't be a level. Weight in a distant band can pull a mark far out, and the centre too.", "The U lowers the filled states of the shell that it acts on and raises the empty ones, so these figures depend on its size.", "The shares of the highest filled and the lowest empty state are means over any states that are degenerate with them. Those within 0.3 eV can differ, since a flatter band nearby can outweigh that state.", "The rest of the states lies in shells that aren't named, such as most elements' outer s, or in no orbital, as between the atoms. Most metals' empty p shells aren't projected on, so their neighbours' counts and shares take in part of that weight.", "These states are calculated without spin–orbit coupling, which would split Te 5p.", "The remaining notes are on the crystal's structure and ground state.", "In our tests on oxides of divalent Mn or Ni, the gap in r²SCAN with a U was mostly too narrow, by up to 1.8 eV.", "r²SCAN+U can choose the wrong magnetic order, or give one to a crystal that really has none."], "structure": {"cell": {"a": 4.963, "b": 10.204, "c": 17.629}, "sites": [["Ni", "4a", 0.2003, 0.2182, 0.0669], ["Ni", "4a", 0.2475, 0.0382, 0.2299], ["Ni", "4a", 0.2479, 0.3903, 0.2158], ["Mo", "4a", 0.2041, 0.5139, 0.8975], ["Te", "4a", 0.1918, 0.7216, 0.1839], ["Te", "4a", 0.1935, 0.0323, 0.9183], ["O", "4a", 0.0422, 0.2129, 0.2307], ["O", "4a", 0.0682, 0.6503, 0.6175], ["O", "4a", 0.0717, 0.1442, 0.7154], ["O", "4a", 0.0732, 0.5774, 0.4556], ["O", "4a", 0.0789, 0.4203, 0.7079], ["O", "4a", 0.0772, 0.4421, 0.3183], ["O", "4a", 0.0803, 0.9793, 0.3319], ["O", "4a", 0.0841, 0.9154, 0.6279], ["O", "4a", 0.0991, 0.8415, 0.4712], ["O", "4a", 0.1096, 0.6489, 0.9487]], "relaxed_in": "r²SCAN+U (U = 2.4 eV on Ni and 2.7 eV on Mo)", "starting_structure": "a measured one from the Crystallography Open Database"}, "values": {"filled_shells": {"Ni 3d": {"electrons_per_atom": 8.2, "centre_eV": -2.46, "lower_mark_eV": -5.1, "upper_mark_eV": -0.7}, "Mo 4d": {"electrons_per_atom": 3.4, "centre_eV": -4.44, "lower_mark_eV": -5.8, "upper_mark_eV": -2.5}, "Te 5s": {"electrons_per_atom": 1.3, "centre_eV": -8.09, "lower_mark_eV": -9.9, "upper_mark_eV": -1.1}, "Te 5p": {"electrons_per_atom": 1.9, "centre_eV": -4.13, "lower_mark_eV": -6.1, "upper_mark_eV": -0.9}, "O 2p": {"electrons_per_atom": 5.0, "centre_eV": -2.93, "lower_mark_eV": -5.7, "upper_mark_eV": -0.7}}, "shares_within_0.3_eV_of_the_valence_band_top_percent": {"O 2p": 61, "Ni 3d": 27, "Te 5p": 5, "Te 5s": 3, "Mo 4d": 1, "the rest": 3}, "shares_within_0.3_eV_of_the_conduction_band_bottom_percent": {"Mo 4d": 35, "Ni 3d": 33, "O 2p": 21, "Te 5p": 5, "the rest": 6}, "shares_of_the_highest_filled_state_percent": {"O 2p": 63, "Ni 3d": 26, "Te 5p": 5, "Te 5s": 3, "the rest": 3}, "shares_of_the_lowest_empty_state_percent": {"Mo 4d": 37, "Ni 3d": 30, "O 2p": 20, "Te 5p": 6, "the rest": 6}}, "ground_state": {"method": "r²SCAN+U", "program": "our DFT code", "energy_above_hull_meV_per_atom": 0, "magnetic_order": "antiferromagnetic"}, "run_times": {"this_property": ["Our DFT code, r²SCAN+U single point with density of states (64 atoms, 45 k-points, 264-point k-mesh for the density of states, spin-polarised): 38 min on 16 vCPUs (AMD EPYC)."]}}